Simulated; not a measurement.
{"formula": "Ni9SnGe2", "space_group": "P4/mmm", "property": "relaxed structure and formation energy", "method": {"name": "r²SCAN", "program": "dft", "known_error": "On magnetic metals in our tests, it missed measured formation enthalpies by 0.08 eV per atom and volumes by 2% on average. Its competing phases and elements may have used any of our builds. Put on one zero, their energies agreed within 0.13 meV per atom in nine of ten, but about one magnetic run in fifty ended in another state."}, "notes": ["A learned potential took the relaxation's first steps, and DFT finished it. No distortion of lower symmetry was looked for, except any that an order of spins or orbitals brings, so the crystal may be unstable against one.", "The values with spin–orbit coupling rest on a further run, with no atom moved and the spins started along c. All the others leave it out.", "The hull is built from a list of measured and predicted phases of these elements, in the same method. Most of those were relaxed by a learned potential and then loosely by DFT, which in a few left the potential's cell as it was.", "In our tests the cohesive energies of 22 transition metals missed by 0.4 eV per atom on average, and a compound carries its elements' errors in proportion.", "The states at the Fermi level are averaged over about 0.1 eV.", "A label such as Ni1 counts that element's sites, in the structure's order.", "The formation energy is relative to ferromagnetic fcc Ni, grey Sn and diamond Ge.", "Our list of phases has no other structure of this formula, so none was compared.", "r²SCAN puts grey tin, the reference for Sn, about 0.1 eV per atom too far below white tin, the metal (against the real difference in Mehl et al., arXiv:2010.07168). So a metal's formation energy can be about 0.1 eV too high for each Sn atom, as our fit to measured intermetallics also finds, with a wide scatter. That changes its energy above the hull only where elemental Sn is a competing phase."], "caution": "Some of these results are doubtful; see the notes after them.", "structure": {"cell": {"a": 3.594, "c": 10.714}, "sites": [["Ni", "1a", 0, 0, 0], ["Ni", "2e", 0, 0.5, 0.5], ["Ni", "2g", 0, 0, 0.3388], ["Ni", "4i", 0, 0.5, 0.1781], ["Sn", "1c", 0.5, 0.5, 0], ["Ge", "2h", 0.5, 0.5, 0.3379]], "relaxed_in": "r²SCAN", "before_relaxation": {"source": "a calculated one from the Alexandria database", "space_group": "P4/mmm", "cell": {"a": 3.637, "c": 10.854}, "sites": [["Ni", "1a", 0, 0, 0], ["Ni", "2e", 0, 0.5, 0.5], ["Ni", "2g", 0, 0, 0.3387], ["Ni", "4i", 0, 0.5, 0.1778], ["Sn", "1c", 0.5, 0.5, 0], ["Ge", "2h", 0.5, 0.5, 0.3378]]}}, "values": {"formation_energy_eV_per_atom": -0.199, "energy_above_hull_meV_per_atom": 9, "cohesive_energy_eV_per_atom": 4.61, "band_gap_eV": 0.0, "states_at_fermi_level_per_eV_per_atom": 0.45, "unenhanced_sommerfeld_coefficient_mJ_per_K2_per_mol_of_atoms": 1.05, "density_g_per_cm3": 9.51, "volume_Å3_per_atom": 11.53, "magnetic_order": "ferromagnetic", "kind_of_order_is_decided_in_this_method": false, "net_moment_μB_per_formula_unit": 0.44, "formation_energy_with_spin_orbit_eV_per_atom": -0.199, "band_gap_with_spin_orbit_eV": 0.0, "states_at_fermi_level_with_spin_orbit_per_eV_per_atom": 0.46, "dimensions_of_bonding": 3, "is_polar": false, "nearest_neighbours_Å": {"Ni–Ge": 2.48, "Ni–Ni": 2.49, "Ni–Sn": 2.54}, "neighbours": {"Ni1": "4 Sn at 2.54 Å and 8 Ni at 2.62 Å [cuboctahedron]", "Ni2": "8 Ni (4 at 2.49 and 4 at 2.54 Å) and 4 Ge at 2.50 Å [cuboctahedron]", "Ni3": "8 Ni at 2.49 Å and 4 Ge at 2.54 Å [cuboctahedron]", "Ni4": "2 Ge at 2.48 Å, 8 Ni (2 at 2.49, 4 at 2.54 and 2 at 2.62 Å) and 2 Sn at 2.62 Å [cuboctahedron]", "Sn": "12 Ni (4 at 2.54 and 8 at 2.62 Å) [cuboctahedron]", "Ge": "12 Ni (4 at 2.48, 4 at 2.50 and 4 at 2.54 Å) [cuboctahedron]"}, "shortest_distances_of_other_pairs_Å": {"Ge–Ge": 3.47, "Sn–Sn": 3.59, "Sn–Ge": 3.62}, "lowest_mixture_of_other_formulas": [{"formula": "Ni3Ge", "space_group": "Pm-3m", "share_of_atoms": 0.667, "formation_energy_eV_per_atom": -0.244, "structure_is_from": "the Materials Project"}, {"formula": "Ni3Sn2", "space_group": "Pnma", "share_of_atoms": 0.208, "formation_energy_eV_per_atom": -0.215, "structure_is_from": "the Materials Project"}, {"formula": "Ni", "share_of_atoms": 0.125}], "energy_above_that_mixture_meV_per_atom": 9}, "notes_on_the_results": {"notes": ["The relaxed crystal is itself among the listed phases, one from Alexandria.", "The magnetic order is undecided, since the lowest states are too close to rank with confidence. DFT often gives a metal weak moments that the real one lacks, so this one's may not be real."]}, "run_times": {"relaxation_and_ground_state": ["The learned potential PET-OMat, first guess at the structure, which DFT may not use (12 atoms): 13 s on 4 vCPUs (AMD EPYC).", "r²SCAN single point, 11 runs (12 atoms): from 10 s (256 k-points, light settings) to 59 s (256 k-points, spin-polarised, light settings) on 4 vCPUs (AMD EPYC), summing to 5.0 min.", "r²SCAN single point (12 atoms, 600 k-points, spin-polarised): 16 s on 16 vCPUs (AMD EPYC).", "r²SCAN relaxation (12 atoms, 256 k-points, spin-polarised, 5 steps): 19 s on 16 vCPUs (AMD EPYC).", "r²SCAN single point with band energies (12 atoms, 600 k-points, bands at 170 k-points, spin-polarised): 28 s on 16 vCPUs (AMD EPYC).", "r²SCAN single point with density of states (12 atoms, 128 k-points, 1,024-point k-mesh for the density of states, spin-polarised): 14 s on 16 vCPUs (AMD EPYC).", "r²SCAN+SOC single point with density of states (12 atoms, 128 k-points, 1,024-point k-mesh for the density of states): 41 s on 16 vCPUs (AMD EPYC).", "Together these used 52 vCPU-minutes."]}}